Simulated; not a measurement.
{"formula": "Ti9NbAl2", "space_group": "P4/mmm", "property": "optical response and colour of a metal", "method": {"name": "r²SCAN", "program": "dft", "known_error": "In our tests on 21 metals, its reflectance near 633 nm missed the measured one by 4 percentage points in the median, but by 19 to 28 in copper, TiN and AuAl₂, and in an earlier test by 38 in VN."}, "notes": ["The spectrum is that of independent particles, without local fields or spin–orbit coupling. The free electrons' damping isn't calculated, but taken as 0.1 eV. The transitions between bands are smeared by 0.1 eV, and their lifetimes, which would smooth peaks and dips, are left out.", "A reflectance is a flat surface's at normal incidence, and the colour is that of its mirror reflection in daylight. They and ε are means over polarisations. The film is free-standing and has that mean ε, and the sunlight is AM1.5G. The sphere is far smaller than the wavelength, and a value for a range is a mean over photon energy.", "These are the figures of the magnetic order that is given, and can change much with that order. The plasma energy and colour can be far off if the moments are false.", "The lowest plasmon is taken as the first energy at which ε₁ rises through zero with an ε₂ under 2, or under 5 if that zero is sharp. The strongest peak of energy loss can lie far higher. Over 8 eV ε₁ often grazes zero, so the plasmon can be many eV wide, and another zero could have counted. Its energy hasn't been tested against measurement."], "caution": "The crystal's structure or ground state is in some doubt; see the notes after the results.", "values": {"unscreened_plasma_energy_of_free_electrons_eV": 2.44, "polarisation_of_plasmon_and_onset": "none, as they are those of the mean ε", "lowest_plasmon_eV": 17.17, "interband_onset_eV": null, "reflectance_percent": {"450 nm": 56, "550 nm": 56, "633 nm": 57, "650 nm": 58}, "permittivity_at_633_nm": {"ε1": -2.5, "ε2": 21}, "interband_ε2": {"0.5 eV": 109, "0.75 eV": 62, "1 eV": 46, "1.25 eV": 38, "1.5 eV": 30, "2 eV": 21, "3 eV": 15, "5 eV": 7.0}, "plasmonic_quality_−ε1/ε2_at_633_nm": 0.11, "colour_CIELAB": {"L*": 80, "a*": 0, "b*": 1, "C*": 1}, "sunlight_absorbed_by_an_opaque_piece_percent": 38, "daylight_through_a_10_nm_film_percent": 21, "width_of_hyperbolic_range_eV": 0.0, "absorption_of_a_small_sphere_in_water_um2_per_um3": {"400 to 700 nm": 14, "700 to 1350 nm": 4.4}, "mean_interband_ε2_from_800_to_2500_nm": 52}, "structure": {"cell": {"a": 4.054, "c": 12.332}, "sites": [["Ti", "1a", 0, 0, 0], ["Ti", "2e", 0, 0.5, 0.5], ["Ti", "2g", 0, 0, 0.3379], ["Ti", "4i", 0, 0.5, 0.172], ["Nb", "1c", 0.5, 0.5, 0], ["Al", "2h", 0.5, 0.5, 0.3351]], "relaxed_in": "r²SCAN", "starting_structure": "a calculated one from the Alexandria database"}, "ground_state": {"method": "r²SCAN", "program": "dft", "energy_above_hull_meV_per_atom": 63, "magnetic_order": "antiferromagnetic"}, "notes_on_the_results": {"notes": ["The free electrons' plasma energy is 2.44 eV (2.5 across c and 2.4 along c). With the transitions between bands, the lowest plasmon lies at 17.17 eV, where the mean ε₁ rises through zero and ε₂, with the free electrons' part, is 0.36.", "Up to 8 eV, the mean ε₂ of the transitions between bands has a local peak of 5.1 at 7.1 eV. It is already over 1 at 0.3 eV, the lowest energy that is looked at, so no onset is given. A clear window, in which it stays under 1 just above the plasmon, is looked for only where the plasmon lies under 5 eV.", "At 633 nm, by axis, ε is −4.0 + 21i across c and 0.53 + 23i along c. Depending on the polarisation, it reflects 58% across c and 55% along c, a contrast of 3 points.", "The absorption of a small sphere of it in water has no strong, clear peak between 0.5 and 5 eV, but rises to 74 μm² per μm³ by 5 eV. The sphere's plasmon needs ε₁ near −3.5 and a small ε₂.", "From 1.85 eV to 2.10 eV, ε₁ is negative for one polarisation and positive for another, and that is the widest of several such stretches. But to count as hyperbolic it has to be larger in size than ε₂ in both, and no such range is 0.05 eV wide. Within that stretch it comes nearest at 1.96 eV, where ε is −3.9 + 21i across c and 0.53 + 23i along c.", "The remaining notes are on the crystal's structure and ground state.", "DFT often gives a metal weak moments that the real one lacks, so this one's may not be real."]}, "run_times": {"this_property": ["r²SCAN single point with independent-particle optics (12 atoms, 432 k-points, 177 bands, k·p interpolation between the k-points, spin-polarised): 1.9 min on 16 vCPUs (AMD EPYC)."]}}